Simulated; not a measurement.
{"formula": "In3SnBi4", "space_group": "C2/m", "property": "Bader charges", "method": {"name": "r²SCAN+rVV10, with Bader's analysis of the density", "program": "our DFT code", "known_error": "In our tests on over 100 crystals, our DFT code's and VASP's mean charges of an element differed by 0.01 e in the median, and by about 0.3 e at most, in perchlorates, where our DFT code's match a calculation with all the electrons."}, "notes": ["Sites are numbered by element in the order of the structure's list, and are given only where an element's atoms differ by 0.05 e or more.", "A Bader charge is not an oxidation state: in a salt it's usually smaller, and in an alloy it also counts how the atoms share the space.", "Our own script averages the atoms' charges, and gives any maximum of the density on a bond between two like atoms of a non-metal or metalloid to those atoms.", "Electrons between the atoms, as in an electride, count as an atom's unless the density has a maximum there.", "The values leave out spin–orbit coupling."], "caution": "The crystal's structure or ground state is in some doubt; see the notes after the results.", "values": {"mean_charges_e": {"In": 0.15, "Sn": -0.03, "Bi": -0.11}, "charges_of_unlike_sites_e": {"Bi1": -0.07, "Bi2": -0.14}, "mean_basin_volumes_Å3": {"In": 26.2, "Sn": 29.7, "Bi": 33.1}}, "structure": {"cell": {"a": 23.771, "b": 4.503, "c": 4.556, "beta": 99.31}, "sites": [["In", "2a", 0, 0, 0], ["In", "4i", 0.2494, 0, 0.2686], ["Sn", "2d", 0, 0.5, 0.5], ["Bi", "4i", 0.1004, 0, 0.6103], ["Bi", "4i", 0.345, 0, 0.8873]], "relaxed_in": "r²SCAN+rVV10", "starting_structure": "a calculated one from the Alexandria database"}, "ground_state": {"method": "r²SCAN+rVV10", "program": "our DFT code", "energy_above_hull_meV_per_atom": 119, "magnetic_order": "none"}, "notes_on_the_results": {"notes": ["The remaining notes are on the crystal's structure and ground state.", "The crystal's relaxation moved far from the starting structure."]}, "run_times": {"this_property": ["Our DFT code, r²SCAN+rVV10 single point with Bader charges (8 atoms, 432 k-points): 8 s on 16 vCPUs (AMD EPYC)."]}}